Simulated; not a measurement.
{"formula": "Ca6P2NBr3", "space_group": "C2/m", "property": "band gap", "method": {"name": "HSE06, without phonons or spin–orbit coupling, but for the values that name the coupling", "program": "dft", "known_error": "In our tests on 150 semiconductors to which it gave 1 to 4 eV, HSE06 missed the measured gap by 0.3 eV on average, and was up to about 1 eV too narrow in ionic ones."}, "notes": ["HSE06's band edges were sought on its k-mesh, at points where the ground state's bands lie at or near their edges, and where its own levels pointed to a narrower gap. So a place that symmetry doesn't fix is usually taken from those bands, and is only rough.", "Coordinates of k are in the reciprocal axes of the conventional cell."], "structure": {"cell": {"a": 6.992, "b": 12.117, "c": 7.309, "beta": 108.52}, "sites": [["Ca", "4i", 0.2377, 0, 0.8067], ["Ca", "8j", 0.2153, 0.1508, 0.1941], ["P", "4g", 0, 0.333, 0], ["N", "2a", 0, 0, 0], ["Br", "2d", 0, 0.5, 0.5], ["Br", "4h", 0, 0.1651, 0.5]], "relaxed_in": "r²SCAN+rVV10", "starting_structure": "a calculated one from the Alexandria database"}, "values": {"band_gap_eV": 2.56, "gap_type": "indirect", "valence_top_at": "near k = (0.67, 0, −0.33)", "conduction_bottom_at": "zone-boundary point k = (0.5, 0.5, −0.5)", "least_direct_gap_eV": 2.68, "least_direct_gap_at": "zone-boundary point k = (0, 1, 0)", "band_gap_with_spin_orbit_eV": 2.56}, "ground_state": {"method": "r²SCAN+rVV10", "program": "dft", "energy_above_hull_meV_per_atom": 28, "band_gap_eV": 2.03, "magnetic_order": "none"}, "notes_on_the_results": {"notes": ["Spin–orbit coupling doesn't change the gap in r²SCAN on this structure, and so is taken not to change HSE06's."]}, "run_times": {"this_property": ["HSE06 single point with band energies (12 atoms, 36 k-points, bands at 4 k-points): 9 s on 16 vCPUs (AMD EPYC).", "r²SCAN single point, 2 runs (12 atoms): 11 s (36 k-points) and 21 s (135 k-points) on 4 vCPUs (Intel Xeon).", "r²SCAN single point with band energies (12 atoms, 36 k-points, bands at 80 k-points): 10 s on 16 vCPUs (Intel Xeon).", "r²SCAN single point with band energies, 2 runs (12 atoms, 36 k-points): 12 s (bands at 15 k-points) and 31 s (bands at 54 k-points) on 4 vCPUs (Intel Xeon).", "r²SCAN+SOC single point with band energies (12 atoms, 36 k-points, with a search for the band edges over many further k-points): 14 s on 16 vCPUs (Intel Xeon).", "Together these used 14 vCPU-minutes.", "Of these, the runs added for a study of the band edges with spin–orbit coupling (methods run: r²SCAN, r²SCAN+SOC) used 11 vCPU-minutes.", "A calculation may also rest on runs that weren't added for it."]}}